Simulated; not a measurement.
{"material": "Au₇In₃ with Sn on 4 of 18 In sites", "family": "alloyed compounds of solder joints and wire bonds", "design": {"compound": "Au7In3", "pad_additive": "none", "pad_percent": 40, "solder_additive": "Sn", "solder_percent": 20}, "formula": "Au21In7Sn2", "started_from": "a measured structure of the plain compound (Journal of the Less Common Metals, 1975; Crystallography Open Database 1510587)", "space_group_of_that_start": "P-3", "method": "r²SCAN, at 0 K, with the cell and atoms relaxed and without spin–orbit coupling", "check_against_measurements": {"summary": "For plain compounds the change of volume passed its check against diffraction, where differences between two missed by 1.6 percentage points (root mean square, 106 crystals), or 2.1 for those of Fe and Co (19). So did an additive's effect on it in alloys without Fe or Co, missing by 0.8 in 10 series. The heat was compared with calorimetry on 52 crystals, and on 11 additions, whose effects it missed by 3.7 kJ for each mole of atoms, against a bar of 2.5, and the energy above rivals is unchecked.", "properties": {"change of volume": {"bar": "missed, with an error in an additive's effect of 1.01 percentage points in alloys with Fe or Co, the only ones that missed, against a bar of 1 and 1.7 for predicting no change", "least_change_taken_as_resolved": "2.2 percentage points"}, "heat of reaction": {"bar": "missed, with an error in a change of 11 kJ for each mole of atoms, against a bar of 8 and 27 for predicting no change", "least_change_taken_as_resolved": "11.1 kJ/mol of atoms"}}}, "warnings": "The compound is in the lowest of the ordered structures that were tried, which isn't always the one that is known, and it may form only when hot or under pressure. Most measured compounds of Cu, Ni, Fe and Co give out more heat than is calculated, so a positive heat needn't mean that one doesn't form. The rivals are the elements and a list of binary compounds, calculated in the same way, with no solid solutions or ternary compounds. Phonons aren't tested.", "volume_change_on_forming_from_the_solid_elements_percent": -3.56, "heat_of_formation_kJ_per_mole_of_atoms": -13.58, "energy_above_its_rivals_kJ_per_mole_of_atoms": 1.69, "rivals_lowest_mixture_by_shares_of_the_atoms": {"Au10In3": 0.385, "Au7In3": 0.481, "AuSn": 0.133}, "largest_move_of_an_atom_on_relaxing_angstrom": 0.6, "largest_strain_of_the_cells_shape_percent": 0.9, "passes_the_test_of_stability": true, "test_of_stability": "On relaxing, no atom moves by over 0.6 Å and the cell's shape strains by at most 12%. The crystal also lies at most 5 kJ for each mole of atoms above its rivals, or, if the compound without additives already lies above its own rivals, at most 5 kJ more than that.", "volume_cubic_angstrom_per_atom": 19.523, "density_g_per_cm3": 14.679, "structure_before_relaxing": {"cell_angstrom": [[8.7369, 0.0, 0.0], [0.0, 12.5422, 0.0], [0.0, -6.2711, 10.8619]], "symbols": ["Au", "Au", "Au", "Au", "Au", "Au", "Au", "Au", "Au", "Au", "Au", "Au", "Au", "Au", "Au", "Au", "Au", "Au", "Au", "Au", "Au", "Au", "Au", "Au", "Au", "Au", "Au", "Au", "Au", "Au", "Au", "Au", "Au", "Au", "Au", "Au", "Au", "Au", "Au", "Au", "Au", "Au", "In", "In", "In", "In", "In", "In", "In", "In", "In", "In", "In", "In", "In", "Sn", "In", "Sn", "Sn", "Sn"], "fractional_positions": [[0.0, 0.0, 0.0], [0.5, 0.0, 0.0], [0.175, 0.33333, 0.66667], [0.825, 0.66667, 0.33333], [0.688, 0.33333, 0.66667], [0.312, 0.66667, 0.33333], [0.425, 0.013, 0.233], [0.575, 0.987, 0.767], [0.425, 0.767, 0.78], [0.575, 0.233, 0.22], [0.425, 0.22, 0.987], [0.575, 0.78, 0.013], [0.083, 0.037, 0.244], [0.917, 0.963, 0.756], [0.083, 0.756, 0.793], [0.917, 0.244, 0.207], [0.083, 0.207, 0.963], [0.917, 0.793, 0.037], [0.629, 0.087, 0.445], [0.371, 0.913, 0.555], [0.629, 0.555, 0.642], [0.371, 0.445, 0.358], [0.629, 0.358, 0.913], [0.371, 0.642, 0.087], [0.294, 0.108, 0.471], [0.706, 0.892, 0.529], [0.294, 0.529, 0.637], [0.706, 0.471, 0.363], [0.294, 0.363, 0.892], [0.706, 0.637, 0.108], [0.126, 0.108, 0.686], [0.874, 0.892, 0.314], [0.126, 0.314, 0.422], [0.874, 0.686, 0.578], [0.126, 0.578, 0.892], [0.874, 0.422, 0.108], [0.794, 0.139, 0.704], [0.206, 0.861, 0.296], [0.794, 0.296, 0.435], [0.206, 0.704, 0.565], [0.794, 0.565, 0.861], [0.206, 0.435, 0.139], [0.754, 0.022, 0.186], [0.246, 0.978, 0.814], [0.754, 0.814, 0.836], [0.246, 0.186, 0.164], [0.754, 0.164, 0.978], [0.246, 0.836, 0.022], [0.956, 0.14, 0.498], [0.044, 0.86, 0.502], [0.956, 0.502, 0.642], [0.044, 0.498, 0.358], [0.956, 0.358, 0.86], [0.044, 0.642, 0.14], [0.457, 0.167, 0.694], [0.543, 0.833, 0.306], [0.457, 0.306, 0.473], [0.543, 0.694, 0.527], [0.457, 0.527, 0.833], [0.543, 0.473, 0.167]]}, "structure_after_relaxing": {"cell_angstrom": [[8.6165, -0.0091, -0.0143], [-0.0127, 12.5261, -0.0041], [-0.012, -6.2666, 10.8549]], "symbols": ["Au", "Au", "Au", "Au", "Au", "Au", "Au", "Au", "Au", "Au", "Au", "Au", "Au", "Au", "Au", "Au", "Au", "Au", "Au", "Au", "Au", "Au", "Au", "Au", "Au", "Au", "Au", "Au", "Au", "Au", "Au", "Au", "Au", "Au", "Au", "Au", "Au", "Au", "Au", "Au", "Au", "Au", "In", "In", "In", "In", "In", "In", "In", "In", "In", "In", "In", "In", "In", "Sn", "In", "Sn", "Sn", "Sn"], "fractional_positions": [[0.00589, -0.00339, -0.00029], [0.52888, 0.00025, -0.00039], [0.14605, 0.3348, 0.66725], [0.85353, 0.66646, 0.33235], [0.74293, 0.33328, 0.66589], [0.24376, 0.66757, 0.33292], [0.42764, 0.00565, 0.22052], [0.56204, 1.00366, 0.77526], [0.44047, 0.78001, 0.77945], [0.56008, 0.22484, 0.22861], [0.43413, 0.21697, 0.99857], [0.55389, 0.77648, -0.00045], [0.08891, 0.03894, 0.24024], [0.90893, 0.97292, 0.76757], [0.10219, 0.76371, 0.79746], [0.90661, 0.23186, 0.20396], [0.09459, 0.19876, 0.96358], [0.89657, 0.79533, 0.03089], [0.63271, 0.11244, 0.44033], [0.35584, 0.89857, 0.55918], [0.64289, 0.55967, 0.66964], [0.35666, 0.43958, 0.34141], [0.63886, 0.32782, 0.88969], [0.34758, 0.65898, 0.10252], [0.29372, 0.13846, 0.4602], [0.69771, 0.85825, 0.54523], [0.30328, 0.54334, 0.68284], [0.6986, 0.45453, 0.31216], [0.29638, 0.31581, 0.86187], [0.6878, 0.68839, 0.14509], [0.11569, 0.10758, 0.6808], [0.9, 0.88638, 0.30404], [0.1131, 0.31792, 0.42505], [0.91035, 0.7007, 0.58337], [0.09149, 0.57839, 0.88512], [0.90222, 0.41458, 0.1102], [0.77836, 0.11547, 0.67402], [0.23491, 0.87936, 0.31387], [0.77542, 0.32674, 0.44077], [0.24244, 0.67851, 0.55937], [0.76019, 0.55689, 0.88809], [0.23503, 0.43601, 0.12168], [0.75396, 0.02105, 0.19229], [0.24496, 0.97624, 0.80573], [0.76183, 0.80834, 0.82918], [0.24239, 0.19318, 0.17053], [0.75828, 0.16905, 0.97948], [0.23591, 0.82973, 0.02674], [0.95688, 0.13702, 0.48695], [0.03526, 0.8689, 0.50494], [0.96289, 0.51344, 0.64372], [0.03496, 0.49314, 0.35895], [0.96075, 0.35023, 0.86214], [0.02788, 0.63614, 0.12808], [0.45841, 0.14507, 0.65587], [0.5496, 0.86902, 0.35416], [0.45594, 0.34365, 0.49134], [0.55712, 0.6477, 0.5146], [0.4442, 0.5127, 0.86178], [0.5505, 0.48293, 0.13357]]}, "additives_sites": "One ordered arrangement, the lowest that the learned potential PET-MAD found on relaxing candidates. It also gave the starting volume.", "unused_percentage": "Where the design's additive is \"none\", nothing is added, and the percentage beside it has no effect.", "run_times": ["search of arrangements with the learned potential PET-MAD (60 atoms): 309 s on 16 vCPUs (AMD EPYC).", "r²SCAN relaxation of the cell (60 atoms): 4,851 s on 16 vCPUs (AMD EPYC).", "r²SCAN relaxation of the cell, 2 runs (60 atoms): 4,262 to 5,033 s each on 60 vCPUs (AMD EPYC).", "r²SCAN bands in the DFT code (60 atoms): 311 s on 60 vCPUs (AMD EPYC)."]}